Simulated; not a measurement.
{"property": "adsorption energy", "adsorbate": "Sb(OEt)3", "adsorbate_name": "triethoxoantimony", "adsorbate_formula": "C6H15O3Sb", "surface": "bare Cu(111)", "series": ["Adsorption of compounds of Sb on bare Cu(111), changing the ligands", "Adsorption of the compounds M(OEt)3 on bare Cu(111), changing the central atom M", "Adsorption of Sb(OEt)3 on the metals, nitrides and oxides that meet in selective deposition, changing the surface"], "definition": "The energy of the slab with one adsorbate, less those of the relaxed clean slab and the free adsorbate, so that a negative one means binding. It has no zero-point, thermal or spin–orbit term.", "method": "Plane-wave PAW DFT, with a dipole correction and Gaussian smearing of 0.2 eV, extrapolated to none. r²SCAN+rVV10 relaxed the slabs at a cutoff of 570 eV with a shifted 2×2 mesh, and their energies are single points with a shifted 3×3 mesh. rev-vdW-DF2 and vdW-DF2 each relaxed the lowest structure and its references again, with no search of its own (so a looser form may be lower in it) and with the slab scaled to its own lattice, at 510 eV (570 for vdW-DF2). The free adsorbate is in a box, at Γ with 0.01 eV of smearing, relaxed from a conformer that the learned potential OrbMol chose. The DFT code's cutoffs are the middle of a smooth edge, and its single points have its search for lower electronic states. The slab's runs have no spin.", "slab": "The slab was cut from the bulk crystal, with 4 atomic layers. The lowest 2 are held at the bulk's places. Its pattern was then repeated in a wider cell. Its cell has 108 Cu, and one adsorbate on one side, which is 0.67 per nm².", "search": "The learned potential PET-MAD with D3 and another learned potential proposed poses from 240 starts and 48 further moves. DFT took a few steps in 10 trials, and went on to relax 3. The search was for the whole molecule, and didn't look for its reactions, whose products may lie much lower. Starts were put in contact, so a barrier may lie between the gas and a structure here.", "known_errors": "Against 16 measured energies of NH₃ and small organic molecules on Cu, Ag, Au and Pt, r²SCAN+rVV10 failed our check. It missed them by 0.22 eV on average (31% of their mean), always binding too strongly, and changes between like cases by 0.22 eV (42%). The other methods' errors in the energies were 11% in rev-vdW-DF2, 34% in vdW-DF2 and 55% in RPBE (4 cases). None of those adsorbates had Sb. Against the RPA on its own structures, on Cu, Ru, Mo and TiN, r²SCAN+rVV10 bound molecules more strongly by 0.42 eV on average (44%, in 38 cases), and atoms and radicals by 0.45 eV (12%, in 17). rev-vdW-DF2 did so by 21% and 13%. In 70 random cases, two searches that were at least as thorough as this one differed by over 0.05 eV in five (by up to 1.2 eV, or about 50%), and in a sixth only one of them found a minimum with the molecule whole. So a lower structure is missed in a few per cent or more. In 25 cases, 1.3 to 2 times the area moved the energy by 0.02 eV on average (1%), and 0.19 at most. On ten metallic faces two more held layers moved CO's and O's energies by 0.06 eV on average (2%), and by 0.13 at most.", "doubts": ["Some of these results are doubtful; see the notes after them."], "adsorption_energy_eV": {"r²SCAN+rVV10": -2.25, "rev-vdW-DF2": -1.71, "vdW-DF2": -1.06}, "agreement": "The 3 functionals agree on the sign. They span 1.19 eV, or 53% of r²SCAN+rVV10's value.", "in_r²SCAN+rVV10": {"geometry": {"about": "A bond here is a distance within 0.4 Å of the sum of two covalent radii, or 0.3 Å with H.", "binding": "Its Sb is bonded to 1 Cu of the surface; 2 of its O are each bonded to 1 Cu of the surface; 1 of its O is bonded to 2 Cu of the surface.", "bonds_to_the_surface": {"adsorbate Sb (which had bonds to 3 O) to surface Cu": {"ang": [2.48], "bond_index_ICOBI": [0.45]}, "adsorbate O (which had bonds to 1 C and 1 Sb) to surface Cu": {"ang": [2.01, 2.06, 2.07, 2.13], "bond_index_ICOBI": [0.18, 0.16, 0.15, 0.14]}}, "height_of_its_lowest_O_over_the_outermost_Cu_ang": 1.75, "its_most_changed_bonds_free_and_adsorbed_ang": {"Sb–O": [[1.944, 2.348], [1.959, 2.145], [1.968, 2.059]], "C–O": [[1.426, 1.439], [1.43, 1.435], [1.426, 1.425]]}, "largest_move_in_the_slab_but_for_H_ang": {"Cu": 0.16}, "shortest_distance_to_its_periodic_images_ang": 4.18}, "parts_of_the_energy_eV": {"straining_the_slab": 0.24, "straining_the_adsorbate": 2.97, "between_its_periodic_images_without_the_slab": 0.0, "joining_the_two_in_those_shapes": -5.46}, "rVV10's_term_within_the_whole_eV": -0.96, "bader_charges_e": {"net_on_the_adsorbate's_atoms": -0.67, "at_its_closest_bonds_before_and_after": {"adsorbate Sb (which had bonds to 3 O)": [1.89, 1.27], "adsorbate O (which had bonds to 1 C and 1 Sb)": [-1.19, -1.19], "surface Cu": [-0.03, -0.16]}}, "dipole_of_the_free_adsorbate_debye": 1.34, "work_function_clean_and_covered_eV": [4.94, 4.03], "d_band_centre_of_the_clean_site_from_the_fermi_level_eV": {"Cu": -2.6}, "other_relaxed_structures": [{"binding": "It is split into C4H10O2Sb (bonded to the surface's Cu) and C2H5O (bonded to the surface's Cu). Within the adsorbate 1 Sb–O bond opened.", "energy_from_the_same_zero_eV": -2.09}], "structure": {"about": "In Å, from the slab's nearest atom, with z along the outward normal.", "cell_ang": [[13.081, 0.0, 0.0], [-6.541, 11.329, 0.0], [0.0, 0.0, 30.0]], "adsorbate": ["Sb -0.25 2.32 2.21", "C 0.30 -1.83 3.26", "C 0.95 -0.53 2.88", "O 0.13 0.22 2.00", "H -0.66 -1.67 3.76", "H 0.10 -2.44 2.36", "H 0.95 -2.42 3.91", "H 1.15 0.08 3.78", "H 1.93 -0.71 2.40", "C -2.90 4.73 3.32", "C -1.67 5.28 2.65", "O -1.18 4.40 1.63", "H -3.28 5.44 4.07", "H -2.69 3.78 3.83", "H -3.69 4.55 2.58", "H -1.89 6.26 2.20", "H -0.86 5.44 3.38", "C -4.19 0.94 3.16", "C -2.70 0.77 2.99", "O -2.20 1.71 2.01", "H -4.71 0.72 2.22", "H -4.44 1.96 3.45", "H -4.56 0.24 3.91", "H -2.18 0.95 3.94", "H -2.45 -0.25 2.66"], "nearest_atoms_of_the_slab": ["Cu 0.00 0.00 0.00", "Cu -2.24 3.90 -0.06", "Cu -2.24 1.33 -0.02", "Cu -0.02 5.13 -0.01", "Cu -2.24 6.44 -0.17", "Cu -4.42 0.06 -0.15", "Cu 0.06 2.56 -0.24", "Cu -0.03 -2.49 -0.14", "Cu 2.19 -1.21 -0.15", "Cu -4.42 5.13 -0.14", "Cu -2.23 -1.22 -0.14", "Cu -4.43 2.61 -0.14", "Cu -6.58 1.33 -0.13", "Cu 2.21 1.33 -0.14", "Cu -0.02 7.65 -0.13", "Cu 2.14 -3.70 -0.13", "Cu -2.20 8.90 -0.13", "Cu -6.57 -1.18 -0.13", "Cu -0.04 -4.97 -0.12", "Cu 4.35 0.07 -0.13", "Cu -2.22 -3.71 -0.13", "Cu 2.18 3.85 -0.12", "Cu -0.76 3.86 -2.15"]}}, "as_the_other_functionals_relaxed_it": {"rev-vdW-DF2": {"lattice_longer_by_percent": 1.3, "bond_from_its_Sb_to_Cu_ang": 2.51}, "vdW-DF2": {"lattice_longer_by_percent": 5.4, "bond_from_its_Sb_to_Cu_ang": 2.59}}, "orbital_levels_from_the_vacuum_eV": {"about": "An empty level within 1.2 eV of the vacuum is left out.", "r²SCAN+rVV10": {"free_adsorbate": {"highest_filled": -6.33}}}, "notes_on_the_results": {"doubts": ["It counts as whole, but has 1 Sb–O bond stretched by over 18%, and so has gone part of the way to a reaction."]}, "runs_below": "They are those on the slab with its adsorbate, and any that ran out of memory. The references' had like inputs, and are left out with their warnings. The first steps were stopped after six on purpose, which the DFT code can call a failure.", "run_times": ["run in the DFT code that needed more memory, 2 runs: 49 to 203 s each on 8 vCPUs (AMD EPYC).", "relaxations with a learned potential, and not DFT (133 atoms): 39 s on one shared H100.", "search for poses with the learned potential PET-MAD-S 1.6.0 and D3 (133 atoms): 2,642 s on 16 vCPUs (AMD EPYC).", "r²SCAN+rVV10 first steps from several poses in the DFT code, 3 runs (133 atoms): 2,025 to 4,254 s each on 8 vCPUs (AMD EPYC, Intel Xeon).", "r²SCAN+rVV10 relaxation, 3 runs (133 atoms): 482 to 2,607 s each on 8 vCPUs (AMD EPYC, Intel Xeon).", "r²SCAN+rVV10 single point, 2 runs (133 atoms): 645 to 1,230 s each on 16 vCPUs (AMD EPYC).", "rev-vdW-DF2 relaxation (133 atoms): 1,491 s on 8 vCPUs (AMD EPYC).", "rev-vdW-DF2 single point (133 atoms): 193 s on 16 vCPUs (AMD EPYC).", "vdW-DF2 relaxation (133 atoms): 1,167 s on 16 vCPUs (AMD EPYC).", "vdW-DF2 single point (133 atoms): 106 s on 32 vCPUs (AMD EPYC)."]}